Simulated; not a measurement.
{"formula": "AgNbS2", "space_group": "P6_3/mmc", "property": "electric field gradients and quadrupole couplings", "method": {"name": "r²SCAN", "program": "dft", "known_error": "In our tests on 74 crystals, 83 quadrupole couplings of various elements lay typically 10% from the measured ones, and within 25% four times in five, though small ones can be far off."}, "notes": ["The gradients are for atoms at rest. Vzz is the tensor's principal value of largest size. A coupling is the size of eQVzz/h, for the isotope's tabulated quadrupole moment Q (Stone, IAEA, INDC(NDS)-0833, 2021).", "The remaining notes are on the crystal's structure and ground state.", "r²SCAN puts Cu's and Ag's filled d levels too high, so such a compound's gap is typically 0.6 to 1.1 eV too narrow, and can close."], "caution": "Some of these results are doubtful; see the notes after them.", "structure": {"cell": {"a": 3.348, "c": 15.749}, "sites": [["Ag", "2a", 0, 0, 0], ["Nb", "2c", "1/3", "2/3", 0.25], ["S", "4e", 0, 0, 0.1518]], "relaxed_in": "r²SCAN", "starting_structure": "a calculated one, made by putting other elements into a structure from the Materials Project or the Crystallography Open Database and relaxing it with the learned potential PET-OMat"}, "values": {"sites": {"Ag": {"Vzz_1e21_V_per_m2": -18.9, "asymmetry": 0.0}, "Nb": {"Vzz_1e21_V_per_m2": -4.85, "asymmetry": 0.0, "Vzz_axis": "along c", "isotope": "93Nb", "quadrupole_coupling_size_MHz": 37.6, "highest_NQR_line_MHz": 6.26}, "S": {"Vzz_1e21_V_per_m2": 3.76, "asymmetry": 0.0, "isotope": "33S", "quadrupole_coupling_size_MHz": 6.31, "highest_NQR_line_MHz": 3.15}}}, "ground_state": {"method": "r²SCAN", "program": "dft", "energy_above_hull_meV_per_atom": 0, "magnetic_order": "none"}, "notes_on_the_results": {"notes": ["By Löwdin's projections, Nb's d orbitals hold 4.21 electrons, and dxy + dx²−y² − (dxz + dyz)/2 − dz² is −0.01, with z along the axis of Vzz. These counts move charge from anions to cations, so they compare only between sites with like neighbours, and to about 0.03 electron. A positive imbalance makes Vzz more positive, but uneven p orbitals, which aren't counted, often outweigh it.", "At Ag and S, a coarser mesh of k-points may change the gradient by up to a quarter, or by 0.04 × 10²¹ V/m² where it is small."]}, "run_times": {"this_property": ["r²SCAN single point with electric field gradients (8 atoms, 3,456 k-points): 10 s on 16 vCPUs (AMD EPYC).", "r²SCAN single point with electric field gradients (8 atoms, 1,444 k-points): 19 s on 4 vCPUs (AMD EPYC).", "r²SCAN single point (8 atoms, 900 k-points): 17 s on 4 vCPUs (AMD EPYC).", "Together these used 5.1 vCPU-minutes."]}}